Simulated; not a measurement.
{"series": "the reactions of one O vacancy (at O266, a vacancy of O) in a stack of monoclinic HfO₂(001) on amorphous SiO₂, by the reagent", "what_changes": "the reagent", "about": "These values are gathered from the members' own records, and the series may have further members that aren't given here. A pair of members is compared in the methods that have both. The methods disagree on it if two put it in opposite orders, each by more than any stated margin, and it's otherwise too close to tell if one is within that margin. Signs are counted likewise. A percentage is null where the mean size is within the margin. Agreement between methods doesn't show that they're right.", "quantities": [{"quantity": "the barrier from the start, in eV", "methods_and_checks": [{"for": ["H that leaves", "a proton that strips its H"], "about": "Plane-wave PAW DFT, with waves that fade out about a cutoff of 510 eV and end at 561, the one k-point (¼, ¼, ¼) and 0.01 eV of Gaussian smearing. A learned potential proposed each route, and r²SCAN and HSE06 each relaxed its ends and its elastic band, unless a member's note says otherwise. The other hybrids are single points on HSE06's path, and the other functionals on r²SCAN's. Each member has its own lowest route, so the partner atoms can differ, as well as what the series changes. A route has a start and an end. Each is this route's own local minimum, with the reactants or the products side by side, and their lowest form can lie well under it. Against 10 measured activation energies of H₂'s reaction with dangling bonds and of the H's loss, with zero-point terms, HSE06 was 0.35 eV off on average (16% of their size). That missed our marks, but beat predicting no change between like cases. The others' mean misses were: HISS 0.36 eV (17%), r²SCAN 0.39 eV (18%). At the Si and Ge of a channel, its barriers counted from H₂ in the gas were on average 0.33 eV too low (21%), and its energies to free an H atom 0.48 eV too high (18%). Some of the measured barriers count from H₂ dissolved in the oxide, which could move that first error by 0.1 eV (6%) either way. Those are all in Si, SiGe, SiC or SiO₂, and no other material's, passivant's or step's energy was checked."}, {"for": ["H₂"], "about": "Plane-wave PAW DFT, with waves that fade out about a cutoff of 510 eV and end at 561, the one k-point (¼, ¼, ¼) and 0.01 eV of Gaussian smearing. A learned potential proposed each route, and r²SCAN and HSE06 each relaxed its ends and its elastic band, unless a member's note says otherwise. The other hybrids are single points on HSE06's path, and the other functionals on r²SCAN's. Each member has its own lowest route, so the partner atoms can differ, as well as what the series changes. A route has a start and an end. Each is this route's own local minimum, with the reactants or the products side by side, and their lowest form can lie well under it. A site alone was relaxed once from the clean stack's structure, with no search for lower forms. Against 10 measured activation energies of H₂'s reaction with dangling bonds and of the H's loss, with zero-point terms, HSE06 was 0.35 eV off on average (16% of their size). That missed our marks, but beat predicting no change between like cases. The others' mean misses were: HISS 0.36 eV (17%), r²SCAN 0.39 eV (18%). At the Si and Ge of a channel, its barriers counted from H₂ in the gas were on average 0.33 eV too low (21%), and its energies to free an H atom 0.48 eV too high (18%). Some of the measured barriers count from H₂ dissolved in the oxide, which could move that first error by 0.1 eV (6%) either way. Those are all in Si, SiGe, SiC or SiO₂, and no other material's, passivant's or step's energy was checked."}], "members": [{"member": "H that leaves", "note": "The step is H in the O vacancy → the vacancy + H on a nearby anion, in a cell of charge +1.", "HSE06": 2.14, "HISS": 2.33, "r²SCAN": 2.22}, {"member": "H₂", "note": "The step is the O vacancy + H₂ → 2 H on its cations.", "HSE06": 0.42, "HISS": 0.4, "r²SCAN": 0.33, "r²SCAN+rVV10": 0.33, "RPBE": 0.28}, {"member": "a proton that strips its H", "note": "The step is H in the O vacancy + H on a nearby anion → the vacancy + H₂, in a cell of charge +2.", "HSE06": 0.58, "HISS": 0.56, "r²SCAN": 0.58}], "agreement": {"margin": 0.05, "all methods": {"on_each_member's_sign": {"agree": 3, "disagree": 0}, "on_each_pair's_order": {"agree": 3, "disagree": 0}}, "HISS against HSE06": {"on_each_member's_sign": {"agree": 3, "disagree": 0}, "on_each_pair's_order": {"agree": 3, "disagree": 0}, "mean_difference": 0.05, "mean_absolute_difference_as_percent_of_the_mean_size": 7.3, "mean_absolute_difference_in_changes_between_members_as_percent_of_their_mean_size": 12.2}, "r²SCAN against HSE06": {"on_each_member's_sign": {"agree": 3, "disagree": 0}, "on_each_pair's_order": {"agree": 3, "disagree": 0}, "mean_difference": -0.00333, "mean_absolute_difference_as_percent_of_the_mean_size": 5.4, "mean_absolute_difference_in_changes_between_members_as_percent_of_their_mean_size": 9.9}}}, {"quantity": "the reverse barrier, in eV", "methods_and_checks": [{"for": ["H that leaves", "a proton that strips its H"], "about": "Plane-wave PAW DFT, with waves that fade out about a cutoff of 510 eV and end at 561, the one k-point (¼, ¼, ¼) and 0.01 eV of Gaussian smearing. A learned potential proposed each route, and r²SCAN and HSE06 each relaxed its ends and its elastic band, unless a member's note says otherwise. The other hybrids are single points on HSE06's path, and the other functionals on r²SCAN's. Each member has its own lowest route, so the partner atoms can differ, as well as what the series changes. A route has a start and an end. Each is this route's own local minimum, with the reactants or the products side by side, and their lowest form can lie well under it. Against 10 measured activation energies of H₂'s reaction with dangling bonds and of the H's loss, with zero-point terms, HSE06 was 0.35 eV off on average (16% of their size). That missed our marks, but beat predicting no change between like cases. The others' mean misses were: HISS 0.36 eV (17%), r²SCAN 0.39 eV (18%). At the Si and Ge of a channel, its barriers counted from H₂ in the gas were on average 0.33 eV too low (21%), and its energies to free an H atom 0.48 eV too high (18%). Some of the measured barriers count from H₂ dissolved in the oxide, which could move that first error by 0.1 eV (6%) either way. Those are all in Si, SiGe, SiC or SiO₂, and no other material's, passivant's or step's energy was checked."}, {"for": ["H₂"], "about": "Plane-wave PAW DFT, with waves that fade out about a cutoff of 510 eV and end at 561, the one k-point (¼, ¼, ¼) and 0.01 eV of Gaussian smearing. A learned potential proposed each route, and r²SCAN and HSE06 each relaxed its ends and its elastic band, unless a member's note says otherwise. The other hybrids are single points on HSE06's path, and the other functionals on r²SCAN's. Each member has its own lowest route, so the partner atoms can differ, as well as what the series changes. A route has a start and an end. Each is this route's own local minimum, with the reactants or the products side by side, and their lowest form can lie well under it. A site alone was relaxed once from the clean stack's structure, with no search for lower forms. Against 10 measured activation energies of H₂'s reaction with dangling bonds and of the H's loss, with zero-point terms, HSE06 was 0.35 eV off on average (16% of their size). That missed our marks, but beat predicting no change between like cases. The others' mean misses were: HISS 0.36 eV (17%), r²SCAN 0.39 eV (18%). At the Si and Ge of a channel, its barriers counted from H₂ in the gas were on average 0.33 eV too low (21%), and its energies to free an H atom 0.48 eV too high (18%). Some of the measured barriers count from H₂ dissolved in the oxide, which could move that first error by 0.1 eV (6%) either way. Those are all in Si, SiGe, SiC or SiO₂, and no other material's, passivant's or step's energy was checked."}], "members": [{"member": "H that leaves", "note": "The step is H in the O vacancy → the vacancy + H on a nearby anion, in a cell of charge +1.", "HSE06": 0.88, "HISS": 0.96, "r²SCAN": 0.83}, {"member": "H₂", "note": "The step is the O vacancy + H₂ → 2 H on its cations.", "HSE06": 1.94, "HISS": 2.1, "r²SCAN": 1.82, "r²SCAN+rVV10": 1.8, "RPBE": 1.76}, {"member": "a proton that strips its H", "note": "The step is H in the O vacancy + H on a nearby anion → the vacancy + H₂, in a cell of charge +2.", "HSE06": 1.28, "HISS": 1.34, "r²SCAN": 1.34}], "agreement": {"margin": 0.05, "all methods": {"on_each_member's_sign": {"agree": 3, "disagree": 0}, "on_each_pair's_order": {"agree": 3, "disagree": 0}}, "HISS against HSE06": {"on_each_member's_sign": {"agree": 3, "disagree": 0}, "on_each_pair's_order": {"agree": 3, "disagree": 0}, "mean_difference": 0.1, "mean_absolute_difference_as_percent_of_the_mean_size": 7.3, "mean_absolute_difference_in_changes_between_members_as_percent_of_their_mean_size": 9.4}, "r²SCAN against HSE06": {"on_each_member's_sign": {"agree": 3, "disagree": 0}, "on_each_pair's_order": {"agree": 3, "disagree": 0}, "mean_difference": -0.0367, "mean_absolute_difference_as_percent_of_the_mean_size": 5.6, "mean_absolute_difference_in_changes_between_members_as_percent_of_their_mean_size": 17.0}}}, {"quantity": "the reaction energy, in eV", "methods_and_checks": [{"for": ["H that leaves", "a proton that strips its H"], "about": "Plane-wave PAW DFT, with waves that fade out about a cutoff of 510 eV and end at 561, the one k-point (¼, ¼, ¼) and 0.01 eV of Gaussian smearing. A learned potential proposed each route, and r²SCAN and HSE06 each relaxed its ends and its elastic band, unless a member's note says otherwise. The other hybrids are single points on HSE06's path, and the other functionals on r²SCAN's. Each member has its own lowest route, so the partner atoms can differ, as well as what the series changes. A route has a start and an end. Each is this route's own local minimum, with the reactants or the products side by side, and their lowest form can lie well under it. Against 10 measured activation energies of H₂'s reaction with dangling bonds and of the H's loss, with zero-point terms, HSE06 was 0.35 eV off on average (16% of their size). That missed our marks, but beat predicting no change between like cases. The others' mean misses were: HISS 0.36 eV (17%), r²SCAN 0.39 eV (18%). At the Si and Ge of a channel, its barriers counted from H₂ in the gas were on average 0.33 eV too low (21%), and its energies to free an H atom 0.48 eV too high (18%). Some of the measured barriers count from H₂ dissolved in the oxide, which could move that first error by 0.1 eV (6%) either way. Those are all in Si, SiGe, SiC or SiO₂, and no other material's, passivant's or step's energy was checked."}, {"for": ["H₂"], "about": "Plane-wave PAW DFT, with waves that fade out about a cutoff of 510 eV and end at 561, the one k-point (¼, ¼, ¼) and 0.01 eV of Gaussian smearing. A learned potential proposed each route, and r²SCAN and HSE06 each relaxed its ends and its elastic band, unless a member's note says otherwise. The other hybrids are single points on HSE06's path, and the other functionals on r²SCAN's. Each member has its own lowest route, so the partner atoms can differ, as well as what the series changes. A route has a start and an end. Each is this route's own local minimum, with the reactants or the products side by side, and their lowest form can lie well under it. A site alone was relaxed once from the clean stack's structure, with no search for lower forms. Against 10 measured activation energies of H₂'s reaction with dangling bonds and of the H's loss, with zero-point terms, HSE06 was 0.35 eV off on average (16% of their size). That missed our marks, but beat predicting no change between like cases. The others' mean misses were: HISS 0.36 eV (17%), r²SCAN 0.39 eV (18%). At the Si and Ge of a channel, its barriers counted from H₂ in the gas were on average 0.33 eV too low (21%), and its energies to free an H atom 0.48 eV too high (18%). Some of the measured barriers count from H₂ dissolved in the oxide, which could move that first error by 0.1 eV (6%) either way. Those are all in Si, SiGe, SiC or SiO₂, and no other material's, passivant's or step's energy was checked."}], "members": [{"member": "H that leaves", "note": "The step is H in the O vacancy → the vacancy + H on a nearby anion, in a cell of charge +1.", "HSE06": 1.25, "HISS": 1.37, "r²SCAN": 1.4}, {"member": "H₂", "note": "The step is the O vacancy + H₂ → 2 H on its cations.", "HSE06": -1.52, "HISS": -1.71, "r²SCAN": -1.49, "r²SCAN+rVV10": -1.47, "RPBE": -1.48}, {"member": "a proton that strips its H", "note": "The step is H in the O vacancy + H on a nearby anion → the vacancy + H₂, in a cell of charge +2.", "HSE06": -0.71, "HISS": -0.78, "r²SCAN": -0.76}], "agreement": {"margin": 0.05, "all methods": {"on_each_member's_sign": {"agree": 3, "disagree": 0}, "on_each_pair's_order": {"agree": 3, "disagree": 0}}, "HISS against HSE06": {"on_each_member's_sign": {"agree": 3, "disagree": 0}, "on_each_pair's_order": {"agree": 3, "disagree": 0}, "mean_difference": -0.0467, "mean_absolute_difference_as_percent_of_the_mean_size": 10.9, "mean_absolute_difference_in_changes_between_members_as_percent_of_their_mean_size": 11.2}, "r²SCAN against HSE06": {"on_each_member's_sign": {"agree": 3, "disagree": 0}, "on_each_pair's_order": {"agree": 3, "disagree": 0}, "mean_difference": 0.0433, "mean_absolute_difference_as_percent_of_the_mean_size": 6.6, "mean_absolute_difference_in_changes_between_members_as_percent_of_their_mean_size": 7.2}}}]}